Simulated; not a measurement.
{"formula": "Na2RuO3", "space_group": "C2/m", "property": "relaxed structure and formation energy", "method": {"name": "r²SCAN", "program": "dft", "known_error": "On oxides and halides in our tests, it missed measured formation enthalpies by 0.07 eV per atom and volumes by 1% on average. Its competing phases and elements may have used any of our builds. Put on one zero, their energies agreed within 0.13 meV per atom in nine of ten, but about one magnetic run in fifty ended in another state."}, "notes": ["A learned potential took the relaxation's first steps, and DFT finished it. No distortion of lower symmetry was looked for, except any that an order of spins or orbitals brings, so the crystal may be unstable against one.", "The hull is built from a list of measured and predicted phases of these elements, in the same method. Most of those were relaxed by a learned potential and then loosely by DFT, which in a few left the potential's cell as it was.", "In our tests the cohesive energies of 22 transition metals missed by 0.4 eV per atom on average, and a compound carries its elements' errors in proportion.", "A label such as Na1 counts that element's sites, in the structure's order.", "The formation energy is relative to bcc Na, hcp Ru and O₂ molecules.", "The relaxed crystal is itself among the listed phases, one from the Materials Project.", "Its gap is called direct or indirect in the zone of the magnetic cell, which is twice as large as the crystal's primitive cell and folds its bands.", "The calculation leaves out spin–orbit coupling, which is strong on Ru, and can change or remove the moments, and with them the order and any gap.", "r²SCAN can choose the wrong magnetic order, or give one to a crystal that really has none."], "caution": "Some of these results are doubtful; see the notes after them.", "values": {"formation_energy_eV_per_atom": -1.533, "energy_above_hull_meV_per_atom": 0, "cohesive_energy_eV_per_atom": 4.36, "band_gap_eV": 0.69, "gap_is_direct": false, "least_direct_gap_eV": 0.72, "density_g_per_cm3": 4.86, "volume_Å3_per_atom": 11.1, "magnetic_order": "antiferromagnetic", "kind_of_order_is_decided_in_this_method": true, "net_moment_μB_per_formula_unit": 0.0, "dimensions_of_bonding": 3, "is_polar": false, "nearest_neighbours_Å": {"Ru–O": 1.98, "Na–O": 2.23}, "neighbours": {"Na1": "6 O (2 at 2.23 and 4 at 2.42 Å) [NaO₆ octahedron, angles 77 to 103°]", "Na2": "6 O (2 at 2.25 and 4 at 2.27 Å) [NaO₆ octahedron, angles 81 to 99°]", "Na3": "6 O (2 at 2.29, 2 at 2.39 and 2 at 2.49 Å) [NaO₆ octahedron, angles 77 to 102°]", "Ru": "6 O (2 at 1.98, 2 at 2.04 and 2 at 2.09 Å) [RuO₆ octahedron, angles 80 to 94°]", "O1": "2 Ru at 2.04 Å and 4 Na (1 at 2.23, 1 at 2.25 and 2 at 2.39 Å)", "O2": "2 Ru at 1.98 and 2.09 Å and 4 Na at 2.27 to 2.49 Å"}, "shortest_distances_of_other_pairs_Å": {"Na–Na": 3.0, "Na–Ru": 3.1, "Ru–Ru": 3.11}, "lowest_mixture_of_other_formulas": [{"formula": "Na3RuO4", "space_group": "C2/m", "share_of_atoms": 0.889, "formation_energy_eV_per_atom": -1.598, "structure_is_from": "the Materials Project"}, {"formula": "RuO2", "space_group": "P4_2/mnm", "share_of_atoms": 0.083, "formation_energy_eV_per_atom": -1.193, "structure_is_from": "the Materials Project"}, {"formula": "Ru", "share_of_atoms": 0.028}], "energy_above_that_mixture_meV_per_atom": -14}, "measured": ["Measured on Na2RuO3 (C2/c): volume 11.30 Å³/atom (diffraction)."], "structure": {"cell": {"a": 5.353, "b": 9.43, "c": 5.582, "beta": 108.99}, "sites": [["Na", "2a", 0, 0, 0], ["Na", "2d", 0, 0.5, 0.5], ["Na", "4g", 0, 0.3411, 0], ["Ru", "4h", 0, 0.1649, 0.5], ["O", "4i", 0.2047, 0, 0.7092], ["O", "8j", 0.2377, 0.1811, 0.2945]], "relaxed_in": "r²SCAN", "before_relaxation": {"source": "a calculated one from the Materials Project", "space_group": "C2/m", "cell": {"a": 5.356, "b": 9.41, "c": 5.565, "beta": 108.97}, "sites": [["Na", "2a", 0, 0, 0], ["Na", "2d", 0, 0.5, 0.5], ["Na", "4g", 0, 0.341, 0], ["Ru", "4h", 0, 0.1652, 0.5], ["O", "4i", 0.207, 0, 0.7117], ["O", "8j", 0.238, 0.1805, 0.2939]]}}, "notes_on_the_results": {"notes": ["Through their 6 O, Na1 and Na3 each share edges with 8 Na and 4 Ru, and corners with 2 Na (Na–O–Na 165 to 166°) and 4 Ru. Through its 6 O, Na2 shares edges with 6 Na and 6 Ru, and corners with 6 Na (Na–O–Na 165 to 166°). Through its 6 O, Ru shares edges with 9 Na and 3 Ru, and corners with 6 Na.", "Another structure of this formula, a measured one (COD 1532912) in space group C2/c, is level with the crystal, and has nearly the same volume.", "Without a U, the gap in r²SCAN of a compound with moments on an open d shell can be several times too narrow."]}, "run_times": {"relaxation_and_ground_state": ["r²SCAN single point, 2 runs (12 atoms, spin-polarised): 13 s (84 k-points) and 33 s (288 k-points) on 4 vCPUs.", "r²SCAN single point (24 atoms, 144 k-points, spin-polarised): 17 s on 16 vCPUs (AMD EPYC).", "r²SCAN relaxation, 2 runs (spin-polarised): 14 s (24 atoms, 75 k-points, 8 steps) and 16 s (12 atoms, 288 k-points, 9 steps) on 16 vCPUs (AMD EPYC).", "r²SCAN single point, 7 runs (12 atoms, light settings): from 7 s (100 k-points) to 20 s (100 k-points, spin-polarised) on 4 vCPUs (Intel Xeon), summing to 96 s.", "r²SCAN single point, 10 runs (24 atoms, spin-polarised, light settings): from 6 s (48 k-points) to 20 s (50 k-points) on 16 vCPUs (Intel Xeon), summing to 1.7 min.", "r²SCAN relaxation (12 atoms, 160 k-points, spin-polarised, 8 steps): 25 s on 16 vCPUs (Intel Xeon).", "r²SCAN single point with band energies (24 atoms, 144 k-points, bands at 150 k-points, spin-polarised): 4 s on one H100 GPU.", "r²SCAN single point with band energies (24 atoms, 144 k-points, bands at 45 k-points, spin-polarised): 17 s on 16 vCPUs (AMD EPYC).", "Together these used 60 vCPU-minutes and 4 s of an H100."]}}